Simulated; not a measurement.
{"formula": "La2Ru7B8", "space_group": "P4_2/m", "property": "electric field gradients and quadrupole couplings", "method": {"name": "r²SCAN", "program": "dft", "known_error": "In our tests on 74 crystals, 83 quadrupole couplings of various elements lay typically 10% from the measured ones, and within 25% four times in five, though small ones can be far off."}, "notes": ["The gradients are for atoms at rest. Vzz is the tensor's principal value of largest size. A coupling is the size of eQVzz/h, for the isotope's tabulated quadrupole moment Q (Stone, IAEA, INDC(NDS)-0833, 2021). A site's number counts its element's sites in the structure's order."], "caution": "Some of these results are doubtful; see the notes after them.", "values": {"sites": {"La": {"Vzz_1e21_V_per_m2": 20.7, "asymmetry": 0.25, "isotope": "139La", "quadrupole_coupling_size_MHz": 103, "highest_NQR_line_MHz": 22.0}, "Ru1": {"Vzz_1e21_V_per_m2": 9.16, "asymmetry": 0.0, "isotope": "101Ru", "quadrupole_coupling_size_MHz": 102, "highest_NQR_line_MHz": 30.6}, "Ru2": {"Vzz_1e21_V_per_m2": 3.37, "asymmetry": 0.32, "isotope": "101Ru", "quadrupole_coupling_size_MHz": 37.5, "highest_NQR_line_MHz": 11.0}, "Ru3": {"Vzz_1e21_V_per_m2": 2.64, "asymmetry": 0.67, "isotope": "101Ru", "quadrupole_coupling_size_MHz": 29.4, "highest_NQR_line_MHz": 8.21}, "B1": {"Vzz_1e21_V_per_m2": 0.17, "asymmetry": 0.82, "Vzz_axis": "along c (towards a neighbouring B)", "isotope": "11B", "quadrupole_coupling_size_MHz": 0.171, "highest_NQR_line_MHz": 0.095}, "B2": {"Vzz_1e21_V_per_m2": -0.72, "asymmetry": 0.8, "Vzz_axis": "at right angles to c", "isotope": "11B", "quadrupole_coupling_size_MHz": 0.707, "highest_NQR_line_MHz": 0.39}, "B3": {"Vzz_1e21_V_per_m2": 0.76, "asymmetry": 0.4, "Vzz_axis": "at 86° to its shortest bond (to B)", "isotope": "11B", "quadrupole_coupling_size_MHz": 0.748, "highest_NQR_line_MHz": 0.384}}}, "structure": {"cell": {"a": 6.457, "c": 10.087}, "sites": [["La", "4j", 0.1218, 0.2669, 0], ["Ru", "2e", 0, 0, 0.25], ["Ru", "4j", 0.3983, 0.7158, 0], ["Ru", "8k", 0.205, 0.5998, 0.2528], ["B", "4h", 0.5, 0.5, 0.1581], ["B", "4i", 0, 0.5, 0.4108], ["B", "8k", 0.1039, 0.2765, 0.3285]], "relaxed_in": "r²SCAN", "starting_structure": "a guess, made by putting other elements into another crystal's structure, and relaxing or resizing it with learned potentials"}, "ground_state": {"method": "r²SCAN", "program": "dft", "energy_above_hull_meV_per_atom": 0, "magnetic_order": "none"}, "notes_on_the_results": {"notes": ["By Löwdin's projections, B1's p orbital along the axis of Vzz holds 0.82 electrons, and the two across it 0.85 each on average; B2's p orbital along the axis of Vzz holds 0.93 electrons, and the two across it 0.81 each on average; B3's p orbital along the axis of Vzz holds 0.79 electrons, and the two across it 0.86 each on average. These counts move charge from anions to cations, so they compare only between sites with like neighbours, and to about 0.03 electron. In our tests an imbalance of under 0.2 electron followed the gradient poorly.", "At La, Ru1, Ru2 and Ru3, a coarser mesh of k-points may change the gradient by up to a quarter, or by 0.04 × 10²¹ V/m² where it is small.", "Where the asymmetry is near 1, Vzz's sign and axis say little."]}, "run_times": {"this_property": ["r²SCAN single point with electric field gradients, 2 runs (34 atoms): 13 s (128 k-points) and 19 s (256 k-points) on 16 vCPUs (AMD EPYC).", "r²SCAN single point (34 atoms, 216 k-points): 27 s on 16 vCPUs (AMD EPYC).", "Together these used 16 vCPU-minutes."]}}